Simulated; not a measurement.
{"formula": "YMnAlS4", "space_group": "Imma", "property": "Bader charges", "method": {"name": "r²SCAN, with Bader's analysis of the density", "program": "our DFT code", "known_error": "In our tests on over 100 crystals, our DFT code's and VASP's mean charges of an element differed by 0.01 e in the median, and by about 0.3 e at most, in perchlorates, where our DFT code's match a calculation with all the electrons."}, "notes": ["A Bader charge is not an oxidation state: in a salt it's usually smaller, and in an alloy it also counts how the atoms share the space.", "Our own script averages the atoms' charges, and gives any maximum of the density on a bond between two like atoms of a non-metal or metalloid to those atoms.", "The remaining notes are on the crystal's structure and ground state.", "r²SCAN can choose the wrong magnetic order, or give one to a crystal that really has none."], "caution": "The crystal's structure or ground state is in some doubt; see the notes after the results.", "values": {"mean_charges_e": {"Y": 2.03, "Mn": 1.3, "Al": 2.34, "S": -1.42}, "mean_basin_volumes_Å3": {"Y": 13.9, "Mn": 11.8, "Al": 5.7, "S": 29.6}}, "structure": {"cell": {"a": 7.486, "b": 7.561, "c": 10.574}, "sites": [["Y", "4a", 0, 0, 0], ["Mn", "4c", 0.25, 0.25, 0.25], ["Al", "4e", 0, 0.25, 0.6299], ["S", "8h", 0, 0.0072, 0.256], ["S", "8i", 0.2425, 0.25, 0.4971]], "relaxed_in": "r²SCAN", "starting_structure": "a calculated one from the Alexandria database"}, "ground_state": {"method": "r²SCAN", "program": "our DFT code", "energy_above_hull_meV_per_atom": 75, "magnetic_order": "antiferromagnetic"}, "notes_on_the_results": {"notes": ["The remaining notes are on the crystal's structure and ground state.", "Without a U, the gap in r²SCAN of a compound with moments on an open d shell can be several times too narrow."]}, "run_times": {"this_property": ["Our DFT code, r²SCAN single point with Bader charges (28 atoms, 64 k-points, spin-polarised): 46 s on 16 vCPUs (AMD EPYC)."]}}